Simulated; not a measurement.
{"formula": "Sr4Ir2In3", "space_group": "C2/m", "property": "optical response and colour of a metal", "method": {"name": "r²SCAN", "program": "dft", "known_error": "In our tests on 21 metals, its reflectance near 633 nm missed the measured one by 4 percentage points in the median, but by 19 to 28 in copper, TiN and AuAl₂, and in an earlier test by 38 in VN."}, "notes": ["The spectrum is that of independent particles, without local fields or spin–orbit coupling. The free electrons' damping isn't calculated, but taken as 0.1 eV. The transitions between bands are smeared by 0.1 eV, and their lifetimes, which would smooth peaks and dips, are left out.", "A reflectance is a flat surface's at normal incidence, and the colour is that of its mirror reflection in daylight. They and ε are means over polarisations. The film is free-standing and has that mean ε, and the sunlight is AM1.5G. The sphere is far smaller than the wavelength, and a value for a range is a mean over photon energy.", "The lowest plasmon is taken as the first energy at which ε₁ rises through zero with an ε₂ under 2, or under 5 if that zero is sharp. The strongest peak of energy loss can lie far higher. Over 8 eV ε₁ often grazes zero, so the plasmon can be many eV wide, and another zero could have counted. Its energy hasn't been tested against measurement."], "values": {"unscreened_plasma_energy_of_free_electrons_eV": 2.86, "least_unscreened_plasma_energy_over_polarisations_eV": 2.21, "polarisation_of_plasmon_and_onset": "in the direction in which the crystal conducts best", "lowest_plasmon_eV": 10.32, "interband_onset_eV": null, "reflectance_percent": {"450 nm": 44, "550 nm": 48, "633 nm": 54, "650 nm": 55}, "permittivity_at_633_nm": {"ε1": -4.0, "ε2": 13}, "interband_ε2": {"0.5 eV": 45, "0.75 eV": 32, "1 eV": 33, "1.25 eV": 23, "1.5 eV": 16, "2 eV": 13, "3 eV": 8.6, "5 eV": 4.1}, "plasmonic_quality_−ε1/ε2_at_633_nm": 0.3, "colour_CIELAB": {"L*": 75, "a*": 4, "b*": 5, "C*": 6}, "sunlight_absorbed_by_an_opaque_piece_percent": 46, "daylight_through_a_10_nm_film_percent": 38, "width_of_hyperbolic_range_eV": 0.0, "absorption_of_a_small_sphere_in_water_um2_per_um3": {"400 to 700 nm": 24, "700 to 1350 nm": 6.7}, "mean_interband_ε2_from_800_to_2500_nm": 28}, "structure": {"cell": {"a": 17.018, "b": 4.284, "c": 7.799, "beta": 109.98}, "sites": [["Sr", "4i", 0.2251, 0, 0.1761], ["Sr", "4i", 0.4246, 0, 0.6359], ["Ir", "4i", 0.4085, 0, 0.0578], ["In", "2a", 0, 0, 0], ["In", "4i", 0.1023, 0, 0.7292]], "relaxed_in": "r²SCAN", "starting_structure": "a calculated one from the Alexandria database"}, "ground_state": {"method": "r²SCAN", "program": "dft", "energy_above_hull_meV_per_atom": 82, "magnetic_order": "none"}, "notes_on_the_results": {"notes": ["The free electrons' plasma energy is 2.86 eV (3.4 along b, 2.8 at 27° from c and 2.2 at 47° from a). The plasmon is given for light polarised in the direction in which the crystal conducts best. That polarisation's ε₁ first rises through zero at 0.68 eV, but with an ε₂ of 48 that is too damped to count as a plasmon. The lowest zero that is sharp, or has little loss, is the plasmon at 10.32 eV.", "For light polarised in the direction in which the crystal conducts best, the ε₂ of the transitions between bands is already over 1 at 0.3 eV, the lowest energy that is looked at, so no onset is given. A clear window, in which it stays under 1 just above the plasmon, is looked for only where the plasmon lies under 5 eV.", "At 633 nm, by axis, ε is −8.8 + 12i along b, −3.1 + 14i at 18° from a and −0.04 + 13i at 38° from c. Depending on the polarisation, the reflectance runs from 45 to 64%, a contrast of 18 points by the unrounded values.", "Between 0.5 and 5 eV, a small sphere of it in water absorbs with its most prominent peak at 4.68 eV, where its cross-section for each volume is 103 μm² per μm³ and ε is −2.2 + 3.1i for the polarisation that absorbs most. The sphere's plasmon needs ε₁ near −3.5 and a small ε₂.", "From 2.38 eV to 4.32 eV, ε₁ is negative for one polarisation and positive for another, and that is the widest of several such stretches. But to count as hyperbolic it has to be larger in size than ε₂ in both, and no such range is 0.05 eV wide. Within that stretch it comes nearest at 2.80 eV, where ε is −4.7 + 11i along b and 1.8 + 7.8i at 31° from c."]}, "run_times": {"this_property": ["r²SCAN single point with independent-particle optics (9 atoms, 240 k-points, 120-point k-mesh for the optics, 161 bands, k·p interpolation between the k-points): 82 s on 4 vCPUs (AMD EPYC)."]}}